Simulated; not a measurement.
{"material": "amorphous Si₆₂Al₁₉Ba₁₀Y₉ oxynitride with 47% N", "family": "silicate glasses and oxynitrides", "design": {"base": "Si", "second": "Ba", "second_percent": 10, "third": "Al", "third_percent": 19, "fourth": "Y", "fourth_percent": 9, "nitrogen": 47}, "nominal_atomic_percent": {"Al": 7.83, "Ba": 4.12, "N": 27.62, "O": 31.15, "Si": 25.57, "Y": 3.71}, "method": "One cell of this glass, which learned potentials quenched from the melt and DFT then relaxed. One cell's values scatter about the glass's. Springs kept the hot anions from pairing. So fast a quench leaves more disorder than a real glass has, and the composition may really crystallise or unmix. VASP then calculated the cells in r²SCAN+rVV10 at one k-point, without spin. A cell counts as relaxed if no force is over 0.15 eV/Å. A learned potential proposes how the ions follow a strain or a field, and directions in which it slides are pinned. That can leave one cell's modulus a fifth too high. The moduli are Voigt's averages, an upper bound. Neighbours are counted within 1.32 times the cation's usual distance to its three nearest anions, and their means are over the cations. The mean bond length averages each kind of bond's median. The formation energy is from the elements' crystals and molecules, whose runs had their own cutoff and k-meshes, with no correction. The electrons' responses are plain r²SCAN's. The spectrum is of independent electrons on a finer mesh, with the empty bands raised by HSE06's shift. Tauc's line is fitted where α is 30,000 to 200,000 per cm, and no gap is given where it ends well below the cells' lowest transitions. The index is at 633 nm, from ε∞ in a finite field, with that spectrum's dispersion.", "check_against_measurements": {"summary": "Against measurements on dense films and bulk glasses of oxides and oxynitrides, this method's mean error, and its root-mean-square error in a change, were: density 1% low and 5% (45 cases); Young's modulus 18% low and 21% (29 cases); index 1% high and 3% (34 cases); dielectric constant κ 3% low and 37% (76 cases); Tauc gap 13% low and 23% (31 cases, and 1 with no value). Over amorphous materials of all sorts, they were 1% high and 2% for 50 bond lengths, and 1% high and 13% for 53 coordination numbers. No formation energy or thermal conductivity was compared.", "properties": {"density": {"bar": "met", "least_change_taken_as_resolved": "12%"}, "Young's modulus": {"bar": "missed, with an error in a change of 21% (23% among films), against a bar of 11% and 64% for predicting no change", "least_change_taken_as_resolved": "26%"}, "refractive index": {"bar": "missed, with an error in a change of 4.1% among films, against a bar of 3.5% and 19% for predicting no change", "least_change_taken_as_resolved": "7%"}, "dielectric constant κ": {"bar": "missed, with an error in a change of 37% (45% among films), against a bar of 15% and 90% for predicting no change", "least_change_taken_as_resolved": "57%"}, "Tauc gap": {"bar": "missed, with an error in a change of 23%, against a bar of 9% and 39% for predicting no change", "least_change_taken_as_resolved": "26%"}, "mean bond length": {"bar": "missed, with an error in a change of 2.7% among films, against a bar of 2% and 22% for predicting no change", "least_change_taken_as_resolved": "4%"}, "mean coordination number": {"bar": "missed, with an error in a change of 13% (15% among films), against a bar of 10% and 69% for predicting no change", "least_change_taken_as_resolved": "17%"}}}, "atoms_in_the_cell": {"Al": 8, "Ba": 4, "N": 27, "O": 30, "Si": 25, "Y": 3}, "density_g_per_cm3": 3.429, "youngs_modulus_gpa": 133.082, "mean_coordination": 4.725, "mean_bond_length_angstrom": 2.035, "formation_energy_ev_per_atom": -2.195, "static_dielectric_constant": 8.624, "refractive_index": 1.829, "tauc_gap_ev": 5.055, "bulk_modulus_gpa": 90.971, "shear_modulus_gpa": 52.971, "electronic_dielectric_constant": 3.264, "hse06_gap_between_levels_at_gamma_ev": 4.17, "failures": [], "structure_from_the_learned_potential": {"cubic_cell_side_angstrom": 10.794, "positions_angstrom": {"Al": [[9.338, 1.1, 6.376], [3.327, 1.196, 8.973], [2.934, 3.713, 4.253], [3.13, 6.654, 0.627], [1.378, 0.899, 0.027], [0.717, 10.416, 5.097], [9.43, 3.296, 0.758], [9.75, 9.387, 0.449]], "Ba": [[8.409, 5.57, 7.55], [7.831, 6.501, 2.404], [7.004, 2.585, 3.828], [3.471, 4.639, 8.138]], "N": [[9.996, 10.184, 6.058], [3.279, 8.494, 0.281], [10.347, 2.292, 2.017], [8.165, 9.703, 10.363], [3.161, 0.462, 0.012], [3.327, 8.169, 4.257], [3.538, 10.067, 8.485], [1.522, 6.528, 4.863], [0.668, 10.776, 3.366], [4.787, 1.839, 1.958], [1.316, 1.32, 9.05], [4.662, 7.529, 8.863], [9.629, 7.255, 5.68], [4.015, 5.351, 4.199], [8.8, 0.56, 8.184], [2.111, 6.652, 2.188], [4.157, 2.688, 9.943], [3.517, 1.869, 4.306], [6.624, 7.554, 0.286], [1.693, 8.196, 8.86], [2.038, 3.301, 5.894], [1.604, 4.115, 3.044], [0.214, 4.603, 0.909], [10.193, 2.047, 4.86], [4.986, 9.128, 6.329], [10.377, 6.181, 9.266], [3.997, 1.379, 7.107]], "O": [[3.217, 7.132, 6.805], [9.835, 2.736, 9.95], [6.755, 5.097, 4.397], [0.083, 7.98, 0.364], [3.432, 10.27, 2.307], [8.724, 0.549, 3.194], [6.161, 0.179, 7.996], [9.575, 8.985, 2.232], [1.064, 3.947, 9.034], [5.14, 10.45, 4.028], [1.629, 0.693, 6.131], [10.123, 9.035, 8.961], [10.432, 4.699, 5.61], [7.134, 9.443, 2.13], [0.305, 10.505, 0.569], [2.04, 2.353, 0.972], [8.086, 9.116, 4.549], [7.634, 1.731, 6.259], [5.785, 7.579, 4.139], [5.514, 10.116, 0.34], [5.59, 6.375, 6.432], [7.838, 3.82, 1.13], [7.014, 2.698, 8.672], [6.353, 5.448, 9.262], [8.125, 8.752, 7.396], [10.418, 2.647, 7.261], [1.49, 9.063, 5.982], [10.366, 6.002, 3.251], [4.633, 5.814, 0.3], [2.137, 5.803, 10.286]], "Si": [[2.323, 7.794, 5.638], [3.257, 8.572, 9.301], [10.638, 6.204, 4.939], [0.247, 7.697, 9.524], [2.876, 6.553, 3.733], [2.854, 1.731, 5.908], [3.783, 1.967, 0.619], [0.838, 5.494, 2.336], [4.179, 0.775, 3.167], [10.288, 1.206, 3.35], [7.313, 1.353, 7.856], [5.523, 6.029, 4.772], [0.662, 5.182, 10.047], [6.843, 9.176, 0.497], [4.71, 10.581, 7.345], [9.017, 8.796, 5.93], [3.964, 9.971, 0.735], [0.198, 2.568, 8.831], [4.759, 7.614, 7.161], [0.949, 3.186, 1.827], [8.605, 9.756, 8.681], [0.303, 3.193, 5.762], [4.881, 8.919, 4.601], [5.654, 6.675, 10.087], [8.404, 9.745, 3.091]], "Y": [[1.315, 9.096, 2.07], [1.016, 10.11, 7.897], [6.207, 3.577, 10.393]]}}, "structure_relaxed_by_dft": {"cubic_cell_side_angstrom": 10.787, "positions_angstrom": {"Al": [[9.335, 1.12, 6.372], [3.327, 1.191, 8.971], [2.943, 3.714, 4.248], [3.134, 6.641, 0.618], [1.365, 0.906, 0.031], [0.713, 10.41, 5.096], [9.415, 3.284, 0.76], [9.742, 9.376, 0.448]], "Ba": [[8.389, 5.517, 7.512], [7.855, 6.475, 2.367], [6.978, 2.568, 3.814], [3.463, 4.631, 8.117]], "N": [[9.981, 10.188, 6.057], [3.274, 8.481, 0.282], [10.347, 2.264, 1.994], [8.155, 9.715, 10.366], [3.146, 0.461, 0.015], [3.335, 8.171, 4.257], [3.54, 10.066, 8.486], [1.529, 6.535, 4.865], [0.675, 10.775, 3.365], [4.785, 1.832, 1.943], [1.312, 1.33, 9.044], [4.669, 7.527, 8.862], [9.624, 7.253, 5.702], [4.024, 5.343, 4.192], [8.803, 0.567, 8.179], [2.124, 6.635, 2.185], [4.157, 2.691, 9.93], [3.522, 1.87, 4.3], [6.634, 7.548, 0.285], [1.681, 8.202, 8.863], [2.039, 3.299, 5.889], [1.595, 4.105, 3.052], [0.211, 4.598, 0.912], [10.187, 2.056, 4.847], [4.996, 9.126, 6.323], [10.358, 6.175, 9.263], [4.005, 1.379, 7.101]], "O": [[3.223, 7.146, 6.814], [9.812, 2.751, 9.934], [6.779, 5.091, 4.4], [0.077, 7.961, 0.377], [3.423, 10.265, 2.312], [8.715, 0.54, 3.201], [6.17, 0.18, 8.0], [9.567, 8.975, 2.239], [1.051, 3.949, 9.011], [5.142, 10.445, 4.019], [1.632, 0.697, 6.124], [10.108, 9.03, 8.97], [10.431, 4.705, 5.608], [7.122, 9.434, 2.134], [0.306, 10.492, 0.572], [2.045, 2.369, 0.964], [8.067, 9.1, 4.558], [7.632, 1.759, 6.265], [5.788, 7.568, 4.126], [5.499, 10.105, 0.337], [5.597, 6.367, 6.422], [7.824, 3.811, 1.158], [7.01, 2.704, 8.686], [6.363, 5.448, 9.242], [8.107, 8.758, 7.401], [10.405, 2.64, 7.245], [1.489, 9.063, 5.985], [10.368, 6.013, 3.255], [4.641, 5.8, 0.291], [2.137, 5.793, 10.269]], "Si": [[2.33, 7.8, 5.639], [3.253, 8.566, 9.295], [10.64, 6.214, 4.941], [0.237, 7.687, 9.524], [2.884, 6.555, 3.733], [2.86, 1.732, 5.902], [3.776, 1.968, 0.61], [0.843, 5.49, 2.337], [4.179, 0.776, 3.157], [10.279, 1.204, 3.345], [7.317, 1.363, 7.861], [5.535, 6.019, 4.761], [0.654, 5.176, 10.039], [6.832, 9.174, 0.5], [4.718, 10.574, 7.346], [9.004, 8.798, 5.938], [3.949, 9.962, 0.737], [0.186, 2.565, 8.818], [4.775, 7.61, 7.161], [0.946, 3.182, 1.831], [8.593, 9.757, 8.686], [0.306, 3.196, 5.749], [4.892, 8.914, 4.597], [5.664, 6.675, 10.075], [8.388, 9.728, 3.099]], "Y": [[1.301, 9.081, 2.082], [1.006, 10.116, 7.898], [6.192, 3.594, 10.404]]}}, "run_times": ["melt and quench on the learned potential PET-MAD-S 1.6 (with VASP's single points, to correct its pressure), 6 runs (97 to 102 atoms): 5,155 to 8,847 s each on 4 vCPUs (AMD EPYC).", "r²SCAN+rVV10 relaxation in VASP, 6 runs (97 to 102 atoms): 257 to 3,321 s each on 16 vCPUs (AMD EPYC, Intel Xeon).", "r²SCAN response to a field in VASP, 4 runs (97 to 102 atoms): 1,005 to 1,942 s each on 16 vCPUs (AMD EPYC).", "r²SCAN+rVV10 force constants in VASP, 4 runs (97 to 102 atoms): 368 to 614 s each on 16 vCPUs (AMD EPYC).", "r²SCAN+rVV10 elastic constants in VASP, 6 runs (97 to 102 atoms): 789 to 1,074 s each on 16 vCPUs (AMD EPYC).", "HSE06 levels in VASP, 4 runs (97 to 102 atoms): 121 to 178 s each on 16 vCPUs (AMD EPYC, Intel Xeon).", "r²SCAN optical spectrum in VASP, 4 runs (97 to 102 atoms): 350 to 1,069 s each on 16 vCPUs (AMD EPYC, Intel Xeon)."]}